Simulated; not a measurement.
{"formula": "CuP2", "space_group": "P2_1/c", "property": "Seebeck coefficient against doping and temperature", "of": {"carriers": "holes"}, "method": {"name": "Boltzmann equation at a constant relaxation time, on HSE06's bands with spin–orbit coupling, as our own script fitted them to its levels and r²SCAN's", "program": "The DFT code and BoltzTraP2 26.3.1"}, "notes": ["BoltzTraP2 interpolated the bands from 591 k-points that symmetry leaves distinct, and misses further points near the edges by about 3 meV.", "Each mass is that of one parabolic band with as many holes and the same conductivity or Seebeck coefficient.", "The values without an axis are for grains of all orientations side by side. In so low a symmetry the axes are the conductivity's principal ones, which are found anew at each doping and temperature.", "While one sign of carrier conducts, the coefficient depends on how the relaxation time changes with energy, and not on its length. The second set of values has scattering in proportion to the density of states, which in doped crystals missed measurements by more, nearly always falling short, and sometimes had the wrong sign.", "Doping only moves the Fermi level in the static crystal's bands, which is crude at 10²¹ per cm³. Phonon drag and polarons are left out, and whether the crystal can be so doped or so heated isn't calculated."], "caution": "Some of these results are doubtful; see the notes after them.", "structure": {"cell": {"a": 5.769, "b": 4.793, "c": 7.506, "beta": 112.53}, "sites": [["Cu", "4e", 0.1459, 0.0398, 0.42], ["P", "4e", 0.2448, 0.7202, 0.6996], ["P", "4e", 0.4072, 0.1164, 0.0807]], "relaxed_in": "r²SCAN", "starting_structure": "a measured one from the Crystallography Open Database"}, "values": {"net_doping_per_cm3": [1e+18, 1e+19, 1e+20, 1e+21], "seebeck_coefficient_microvolt_per_K": {"300 K": [580, 383, 197, 65], "600 K": [677, 479, 284, 111], "900 K": [724, 527, 330, 142]}, "seebeck_coefficient_with_scattering_by_density_of_states_microvolt_per_K": {"300 K": [516, 320, 144, 34], "600 K": [613, 415, 224, 69], "900 K": [666, 468, 273, 98]}, "seebeck_coefficient_by_axis_microvolt_per_K": {"best conducting": {"300 K": [575, 378, 192, 76], "600 K": [669, 471, 276, 123], "900 K": [738, 540, 343, 150]}, "second": {"300 K": [567, 371, 194, 58], "600 K": [689, 492, 298, 104], "900 K": [717, 519, 322, 137]}, "third": {"300 K": [617, 417, 211, 54], "600 K": [670, 472, 274, 99], "900 K": [711, 514, 317, 134]}}, "conductivity_over_relaxation_time_1e18_per_ohm_m_s": {"300 K": [0.051, 0.51, 5.2, 52], "600 K": [0.051, 0.51, 5.1, 48], "900 K": [0.048, 0.48, 4.7, 44]}, "conductivity_over_relaxation_time_by_axis_1e18_per_ohm_m_s": {"best conducting": {"300 K": [0.065, 0.65, 6.5, 66], "600 K": [0.062, 0.62, 6.1, 64], "900 K": [0.059, 0.59, 5.9, 58]}, "second": {"300 K": [0.06, 0.59, 5.8, 59], "600 K": [0.059, 0.59, 6.0, 54], "900 K": [0.056, 0.55, 5.5, 48]}, "third": {"300 K": [0.029, 0.29, 3.3, 29], "600 K": [0.032, 0.32, 3.2, 26], "900 K": [0.028, 0.28, 2.8, 24]}}, "undoped_seebeck_coefficient_microvolt_per_K": {"900 K": 139}, "undoped_seebeck_coefficient_with_scattering_by_density_of_states_microvolt_per_K": {"900 K": -198}, "undoped_seebeck_coefficient_by_axis_microvolt_per_K": {"best conducting": {"900 K": 191}, "second": {"900 K": 246}, "third": {"900 K": -90}}, "undoped_conductivity_over_relaxation_time_1e18_per_ohm_m_s": {"900 K": 0.0014}, "undoped_conductivity_over_relaxation_time_by_axis_1e18_per_ohm_m_s": {"best conducting": {"900 K": 0.0016}, "second": {"900 K": 0.0015}, "third": {"900 K": 0.0011}}, "undoped_carriers_of_each_sign_per_cm3": {"900 K": 1.6e+16}, "fermi_level_below_the_valence_band_top_eV": {"300 K": [-0.11, -0.04, 0.03, 0.17], "600 K": [-0.27, -0.15, -0.02, 0.16], "900 K": [-0.46, -0.28, -0.1, 0.13]}, "conductivity_mass_in_electron_masses": {"300 K": [0.55, 0.55, 0.54, 0.55], "600 K": [0.55, 0.55, 0.55, 0.59], "900 K": [0.59, 0.59, 0.6, 0.65]}, "seebeck_mass_in_electron_masses": {"300 K": [2.0, 2.0, 2.0, 2.2], "600 K": [2.1, 2.1, 2.1, 2.0], "900 K": [2.0, 2.0, 2.0, 1.9]}, "highest_power_factor_over_relaxation_time_1e10_W_per_m_K2_s": {"300 K": 25, "600 K": 64, "900 K": 91}, "doping_at_that_power_factor_per_cm3": {"300 K": 5e+20, "600 K": 6e+20, "900 K": 7e+20}, "seebeck_coefficient_at_that_power_factor_microvolt_per_K": {"300 K": 97, "600 K": 148, "900 K": 169}, "with_a_coefficient_of_at_least_100_microvolt_per_K": {"highest_power_factor_over_relaxation_time_1e10_W_per_m_K2_s": {"300 K": 25}, "doping_at_that_power_factor_per_cm3": {"300 K": 5e+20}, "seebeck_coefficient_at_that_power_factor_microvolt_per_K": {"300 K": 100}}, "gap_of_these_bands_eV": 1.52}, "ground_state": {"method": "r²SCAN", "program": "dft", "energy_above_hull_meV_per_atom": 0, "magnetic_order": "none"}, "notes_on_the_results": {"notes": ["The bands are r²SCAN's, corrected by a fit to HSE06's own levels at 53 k-points. Near the edges the fit misses a point that is left out of it by about 8 meV, on average.", "The bands have a gap of 1.52 eV, against a gap of 1.01 eV in r²SCAN with spin–orbit coupling.", "Within 0.3 eV of their top, the valence bands have maxima at a point near k = (0, 0.33, 0) (2 valleys), at a point near k = (0.01, 0, −0.23) (2 valleys, 0.02 eV lower) and at the zone-boundary point k = (0.5, 0, 0) (one valley, 0.12 eV lower). Here k is in the reciprocal axes of the conventional cell. Near the conduction band's bottom the fit misses one of HSE06's own levels by 29 meV. Valleys with a barrier of under 15 meV between them count as one.", "The undoped values hang on the gap, and the coefficient above all on the assumption that electrons and holes have the same relaxation time. At 900 K the two sets disagree even in its sign, so the bands alone don't settle it. At 900 K they hold only for a perfect crystal, since a real one's defects can outnumber so few carriers. At 300 and 600 K the gap is too wide for the sums to give them.", "The highest power factor is sought among the dopings of 10¹⁷ to 10²¹ per cm³ that give the coefficient the carriers' own sign, and leave the Fermi level within 0.5 eV of the gap. At 300 K its coefficient is under 100 μV/K in size, so the carriers' own conduction of heat would leave a poor thermoelectric.", "The remaining notes are on the crystal's structure and ground state.", "At its size, the gap in r²SCAN is typically 20 to 40% too narrow, by our tests, and can be under half the real one."], "on_the_method": {"known_error": "In our only tests with gaps over 1 eV in r²SCAN, on three oxides and TiCoSb, whose gaps reach 2.2 eV, it fell short of all 14 measured coefficients, typically by a third."}}, "run_times": {"this_property": ["r²SCAN+SOC single point with band energies, 10 runs (12 atoms, 48 k-points): from 9 s (bands at 11 k-points) to 38 s (bands at 96 k-points) on 16 vCPUs (AMD EPYC), summing to 4.0 min.", "Gaussian-process model of a hybrid's correction to the bands, 4 runs: 2 s each on 4 vCPUs (Intel Xeon), summing to 8 s.", "HSE06+SOC single point with band energies, 3 runs (12 atoms, 24 k-points, light settings): from 1.8 min to 2.6 min (both of those: bands at 12 k-points) on 16 vCPUs (AMD EPYC), summing to 6.4 min.", "BoltzTraP2, band interpolation and Boltzmann transport (12 atoms, 10 bands, 591 irreducible k-points): 7 s on 4 vCPUs (Intel Xeon).", "BoltzTraP2, band interpolation and search for valleys (12 atoms, 10 bands, 591 irreducible k-points): 5 s on 4 vCPUs (Intel Xeon).", "Together these used 2.8 vCPU-hours."]}}